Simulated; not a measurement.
{"formula": "(C8H6O4)(C4H4N2)", "space_group": "P-1", "property": "spin–orbit splittings at the band edges", "method": {"name": "r²SCAN with spin–orbit coupling", "program": "dft", "known_error": "In our tests on 11 semiconductors with no atom heavier than tellurium, r²SCAN's split-off energies were typically 5% under the measured ones (in Carrier and Wei, arXiv:cond-mat/0403409), while its gaps are usually too narrow, and its spin splittings have had only one test against measurement (Sakano et al., arXiv:1205.3005)."}, "notes": ["The bands, and so the gap, were made self-consistent with spin–orbit coupling, with no atom moved.", "The crystal has an inversion, which with time reversal keeps every level twofold, so no band's spins are split.", "Coordinates of k are in the reciprocal axes of the conventional cell.", "The remaining notes are on the crystal's structure and ground state.", "In a crystal of molecules, the gap in r²SCAN+rVV10 was typically 35 to 45% narrower than by G₀W₀ in our tests."], "values": {"r²SCAN_gap_without_the_coupling_eV": 3.03, "r²SCAN_gap_with_the_coupling_eV": 3.03, "valence_top_at": "zone-boundary point k = (0, 0.5, 0.5)", "conduction_bottom_at": "Γ", "valence_spin_splitting_meV": 0, "valence_spin_splitting_coefficient_α_eV_Å": 0, "conduction_spin_splitting_meV": 0, "conduction_spin_splitting_coefficient_α_eV_Å": 0}, "structure": {"cell": {"a": 3.663, "b": 6.224, "c": 11.241, "alpha": 84.39, "beta": 89.61, "gamma": 85.34}, "sites": [["C", "2i", 0.099, 0.2987, 0.474], ["C", "2i", 0.0523, 0.1413, 0.8987], ["C", "2i", 0.1216, 0.7816, 1.0025], ["C", "2i", 0.0952, 0.6634, 0.4226], ["C", "2i", 0.1734, 0.9225, 0.9004], ["C", "2i", 0.3574, 0.8448, 0.7926], ["H", "2i", 0.1857, 0.1368, 0.4519], ["H", "2i", 0.1, 0.2504, 0.8201], ["H", "2i", 0.2202, 0.6128, 1.0045], ["H", "2i", 0.1753, 0.7954, 0.3605], ["H", "2i", 0.4127, 0.4027, 0.2747], ["O", "2i", 0.4099, 0.9651, 0.7023], ["O", "2i", 0.4583, 0.6348, 0.8025], ["N", "2i", 0.193, 0.4618, 0.3971]], "relaxed_in": "r²SCAN+rVV10", "starting_structure": "a measured one from the Crystallography Open Database"}, "ground_state": {"method": "r²SCAN+rVV10", "program": "dft", "energy_above_hull_meV_per_atom": 216, "magnetic_order": "none"}, "notes_on_the_results": {"notes": ["Without the coupling, neither edge is a threefold level that lies clear of the other bands, so no split-off energy is given.", "The remaining notes are on the crystal's structure and ground state.", "Its volume ends 8% smaller than in the measured structure from which it began. The calculation leaves out thermal and zero-point expansion.", "Another structure of this formula, a measured one (COD 8000567) in space group P-1 too, made of separate C₆H₅O₂N molecules, lies 5 meV per atom below the crystal."]}, "run_times": {"this_property": ["r²SCAN single point (28 atoms, 36 k-points): 14 s on 4 vCPUs (Intel Xeon).", "r²SCAN single point (28 atoms, 160 k-points): 10 s on 16 vCPUs (Intel Xeon).", "r²SCAN single point with band energies, 2 runs (28 atoms, 36 k-points): 9 s (bands at 44 k-points) and 11 s (bands at 143 k-points) on 16 vCPUs (Intel Xeon).", "r²SCAN+SOC single point with band energies (28 atoms, 36 k-points, with a search for the band edges over many further k-points): 7 s on 16 vCPUs (AMD EPYC).", "Together these used 11 vCPU-minutes."]}}